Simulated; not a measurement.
{"material": "amorphous Ti₀.₆Al₀.₄O₁.₈ on SiGe", "family": "amorphous insulators on silicon, germanium and other cubic channels", "design": {"channel": "SiGe", "host": "Ti", "guest": "Al", "share": 0.4, "nitrogen": 0}, "what": "one cell of amorphous Ti₀.₆Al₀.₄O₁.₈", "formula": "Al16Ti24O72", "method": "Quenched from the melt with the learned potential PET-MAD, which also gave the vibrations, and relaxed with its cell in r²SCAN (our DFT code). The gap with vibrations is from one snapshot, so its difference from the gap at rest is noisy. A gap is at Γ. It passes over one filled level for every 20 anions, and up to as many empty ones that are spread over fewer than ten atoms. The optical permittivity is from r²SCAN in VASP.", "check_against_measurements": {"summary": "This method failed its check, against internal photoemission from one group on 12 channels and photoemission from seven groups on silicon. Between channels, a change in the insulator's conduction edge over the channel's valence edge was 0.68 eV off (root mean square), where 0.5 was allowed and predicting no change gives 0.70. A change of insulator was 0.69 eV off for electrons, against 0.64, and 0.87 for holes, against 0.92. Without silica, both were about twice as far off as predicting no change. Against internal photoemission, the conduction edges of insulators other than silica lay 0.5 eV too low on silicon, on average, and 0.5 eV too high on germanium. Barriers for holes were 0.7 eV too high on average, and Al₂O₃'s and HfO₂'s on silicon 0.9 to 2.3 eV too high. Nine of the alloy channels weren't compared, SiGe among them. The channel's gap, which the barrier for electrons subtracts, is unchecked, as are the density, the permittivity and the bonds.", "properties": {}}, "caveats": ["By our own rule, a cell is partly crystallised if its cations' strongest Bragg peak is over half a perfect crystal's. Glassy ones have 0.15 to 0.4 of it, and some lie between.", "The hybrid's gaps of these glasses can miss those of real films by about 2 eV either way. Silica's is 9.9 eV against a measured 8.9 (Afanas'ev and Stesmans, 2000)."], "quench_ps": 13.8, "partly_crystallised": false, "density_g_cm3": 3.011, "optical_permittivity_zz": 3.626, "gap_ev": {"r2scan": 3.417, "hse06": 4.922, "dielectric_dependent_pbe0": 5.929, "dielectric_dependent_pbe0_with_vibrations": 5.394}, "cations": {"Al": {"anions_around": 4.438, "median_bond_angstrom": 1.786}, "Ti": {"anions_around": 4.917, "median_bond_angstrom": 1.878}}, "largest_force_left_ev_angstrom": 0.048, "structure_from_learned_potential": {"lattice_angstrom": [[11.49, 0.0, 0.0], [0.0, 11.49, 0.0], [0.0, 0.0, 11.49]], "sites_fractional": [["O", 0.0453, 0.4853, 0.6064], ["Al", 0.2476, 0.6823, 0.7851], ["Al", 0.4991, 0.6047, 0.8887], ["Al", 0.5178, 0.411, 0.2736], ["Ti", 0.0446, 0.1958, 0.9056], ["O", 0.9364, 0.528, 0.8502], ["O", 0.9464, 0.8722, 0.6001], ["O", 0.2828, 0.0924, 0.7506], ["Ti", 0.5834, 0.6974, 0.1789], ["O", 0.0547, 0.6804, 0.7456], ["O", 0.24, 0.6827, 0.3949], ["Ti", 0.3212, 0.7702, 0.509], ["Al", 0.6952, 0.4686, 0.4738], ["O", 0.3454, 0.3338, 0.7992], ["O", 0.8612, 0.6853, 0.9976], ["O", 0.4564, 0.3336, 0.3996], ["O", 0.601, 0.6832, 0.336], ["O", 0.2437, 0.2716, 0.2692], ["O", 0.1822, 0.8853, 0.269], ["Al", 0.3945, 0.1972, 0.7506], ["Ti", 0.285, 0.3882, 0.363], ["Ti", 0.9058, 0.6899, 0.8301], ["Al", 0.326, 0.53, 0.1166], ["Al", 0.4541, 0.9555, 0.1663], ["O", 0.1461, 0.4798, 0.3579], ["O", 0.1049, 0.0705, 0.5449], ["Ti", 0.875, 0.6806, 0.157], ["O", 0.5576, 0.5302, 0.1625], ["O", 0.7208, 0.9129, 0.4916], ["Al", 0.8178, 0.4216, 0.29], ["O", 0.7533, 0.3337, 0.7718], ["Ti", 0.0588, 0.5027, 0.7627], ["O", 0.963, 0.9174, 0.3732], ["O", 0.3535, 0.8729, 0.6524], ["O", 0.9608, 0.8406, 0.8764], ["O", 0.8525, 0.0967, 0.5734], ["Ti", 0.7239, 0.0246, 0.0809], ["O", 0.1064, 0.3407, 0.8494], ["Ti", 0.7486, 0.2815, 0.9269], ["O", 0.2261, 0.4219, 0.0696], ["Ti", 0.6093, 0.376, 0.7392], ["O", 0.5843, 0.1245, 0.4766], ["Ti", 0.1739, 0.7293, 0.2498], ["Ti", 0.5662, 0.7242, 0.4845], ["O", 0.589, 0.6754, 0.9901], ["O", 0.6644, 0.4165, 0.3323], ["O", 0.3433, 0.0714, 0.5234], ["O", 0.4007, 0.0294, 0.2887], ["Ti", 0.3095, 0.0785, 0.9364], ["Ti", 0.901, 0.6067, 0.5188], ["O", 0.4336, 0.6537, 0.5164], ["O", 0.7251, 0.3823, 0.0436], ["O", 0.2782, 0.2242, 0.9934], ["O", 0.0699, 0.221, 0.0856], ["O", 0.8422, 0.54, 0.2009], ["Ti", 0.1662, 0.5474, 0.4974], ["O", 0.4993, 0.2551, 0.6612], ["O", 0.7291, 0.7687, 0.1456], ["O", 0.7439, 0.7269, 0.8226], ["O", 0.7065, 0.9163, 0.9627], ["O", 0.5981, 0.0122, 0.1635], ["O", 0.9001, 0.235, 0.9429], ["O", 0.262, 0.6641, 0.1393], ["O", 0.8418, 0.6344, 0.6654], ["O", 0.2128, 0.7926, 0.887], ["O", 0.1241, 0.9185, 0.7098], ["O", 0.0658, 0.1109, 0.3034], ["Al", 0.8631, 0.8554, 0.4683], ["Ti", 0.1039, 0.8985, 0.8702], ["Ti", 0.5656, 0.4099, 0.0456], ["O", 0.3715, 0.4777, 0.2568], ["O", 0.2284, 0.6879, 0.6272], ["O", 0.8465, 0.4717, 0.4395], ["O", 0.4041, 0.6846, 0.8004], ["O", 0.3658, 0.9946, 0.0478], ["O", 0.8864, 0.2929, 0.2583], ["Al", 0.2082, 0.2772, 0.1235], ["Ti", 0.706, 0.0483, 0.5655], ["Ti", 0.4521, 0.0207, 0.4303], ["Ti", 0.2547, 0.3945, 0.9016], ["O", 0.4745, 0.8039, 0.1722], ["O", 0.0011, 0.1151, 0.7765], ["O", 0.1418, 0.0426, 0.9395], ["O", 0.5097, 0.8949, 0.8505], ["O", 0.6547, 0.0374, 0.7155], ["O", 0.6454, 0.3625, 0.5658], ["O", 0.4165, 0.5056, 0.9809], ["O", 0.6844, 0.135, 0.9667], ["O", 0.021, 0.7112, 0.2053], ["O", 0.86, 0.0629, 0.1514], ["Al", 0.5344, 0.2693, 0.5129], ["Al", 0.0868, 0.7857, 0.613], ["Al", 0.7179, 0.7596, 0.9737], ["Ti", 0.1032, 0.9754, 0.3788], ["O", 0.1867, 0.8791, 0.507], ["O", 0.041, 0.6795, 0.5037], ["O", 0.5146, 0.3139, 0.1492], ["O", 0.4644, 0.1198, 0.8671], ["O", 0.6602, 0.5951, 0.547], ["O", 0.5725, 0.3359, 0.8911], ["Al", 0.247, 0.9946, 0.6256], ["Al", 0.4655, 0.8122, 0.7334], ["O", 0.2774, 0.4421, 0.5223], ["O", 0.8323, 0.713, 0.4284], ["Al", 0.6854, 0.6534, 0.6955], ["Ti", 0.5967, 0.0188, 0.8594], ["Ti", 0.965, 0.1722, 0.2022], ["Ti", 0.9893, 0.0342, 0.6389], ["O", 0.2112, 0.5372, 0.8306], ["O", 0.5887, 0.7694, 0.6529], ["O", 0.5948, 0.5401, 0.7743], ["O", 0.4612, 0.8595, 0.4515]]}, "structure_after_r2scan": {"lattice_angstrom": [[11.506, 0.066, -0.289], [0.066, 11.295, -0.32], [-0.289, -0.32, 11.611]], "sites_fractional": [["O", 0.0657, 0.4558, 0.6251], ["Al", 0.244, 0.6825, 0.7852], ["Al", 0.5063, 0.5998, 0.8678], ["Al", 0.5034, 0.3723, 0.2819], ["Ti", 0.0477, 0.2095, 0.9145], ["O", 0.936, 0.5336, 0.8467], ["O", 0.9413, 0.8656, 0.5953], ["O", 0.2885, 0.0871, 0.7467], ["Ti", 0.5786, 0.7052, 0.1666], ["O", 0.0611, 0.6831, 0.7486], ["O", 0.2233, 0.6744, 0.3955], ["Ti", 0.3118, 0.7576, 0.5088], ["Al", 0.6897, 0.4577, 0.4664], ["O", 0.3265, 0.3293, 0.7821], ["O", 0.8648, 0.6903, 0.9984], ["O", 0.4577, 0.2994, 0.4021], ["O", 0.5901, 0.6892, 0.3241], ["O", 0.2621, 0.2648, 0.26], ["O", 0.1769, 0.8991, 0.2881], ["Al", 0.3956, 0.197, 0.7446], ["Ti", 0.2846, 0.3758, 0.3758], ["Ti", 0.9095, 0.6953, 0.8276], ["Al", 0.3447, 0.5431, 0.162], ["Al", 0.4773, 0.9819, 0.1629], ["O", 0.1423, 0.4516, 0.3765], ["O", 0.0921, 0.0731, 0.5566], ["Ti", 0.872, 0.6805, 0.1566], ["O", 0.5, 0.5508, 0.1386], ["O", 0.7082, 0.8899, 0.4924], ["Al", 0.8028, 0.4195, 0.2748], ["O", 0.7627, 0.3261, 0.7783], ["Ti", 0.0646, 0.4909, 0.7778], ["O", 0.9483, 0.9348, 0.3766], ["O", 0.3494, 0.8699, 0.647], ["O", 0.964, 0.8473, 0.8825], ["O", 0.8379, 0.0821, 0.5801], ["Ti", 0.7393, 0.0352, 0.0813], ["O", 0.1065, 0.3485, 0.8637], ["Ti", 0.7509, 0.2923, 0.9363], ["O", 0.2605, 0.435, 0.0798], ["Ti", 0.6209, 0.3721, 0.7374], ["O", 0.5732, 0.1023, 0.4916], ["Ti", 0.1693, 0.7403, 0.2597], ["Ti", 0.5594, 0.7253, 0.4734], ["O", 0.5954, 0.6672, 0.9799], ["O", 0.6501, 0.4119, 0.3201], ["O", 0.3172, 0.0655, 0.5134], ["O", 0.4124, 0.0409, 0.285], ["Ti", 0.319, 0.0848, 0.9279], ["Ti", 0.8824, 0.6108, 0.5049], ["O", 0.4328, 0.647, 0.5048], ["O", 0.7096, 0.3946, 0.0583], ["O", 0.2885, 0.2375, 0.9831], ["O", 0.0864, 0.2312, 0.088], ["O", 0.8328, 0.5416, 0.1993], ["Ti", 0.162, 0.5236, 0.5216], ["O", 0.5043, 0.2529, 0.6649], ["O", 0.7278, 0.7685, 0.1441], ["O", 0.7455, 0.7304, 0.8206], ["O", 0.7028, 0.918, 0.9698], ["O", 0.6213, 0.038, 0.1713], ["O", 0.9045, 0.2551, 0.9574], ["O", 0.2712, 0.6764, 0.1631], ["O", 0.8432, 0.6438, 0.6584], ["O", 0.2244, 0.804, 0.8865], ["O", 0.1185, 0.9189, 0.7123], ["O", 0.0647, 0.1268, 0.3157], ["Al", 0.8569, 0.8595, 0.4612], ["Ti", 0.1074, 0.9043, 0.8709], ["Ti", 0.5509, 0.4152, 0.04], ["O", 0.3796, 0.4734, 0.2938], ["O", 0.2268, 0.6768, 0.6255], ["O", 0.8377, 0.464, 0.4287], ["O", 0.4037, 0.6824, 0.79], ["O", 0.3898, 0.0189, 0.0429], ["O", 0.8772, 0.2906, 0.2405], ["Al", 0.2287, 0.2882, 0.1175], ["Ti", 0.6952, 0.0263, 0.5771], ["Ti", 0.4332, 0.0147, 0.43], ["Ti", 0.2826, 0.4058, 0.9055], ["O", 0.4881, 0.8269, 0.1571], ["O", 0.9941, 0.1169, 0.7861], ["O", 0.1535, 0.0526, 0.9374], ["O", 0.503, 0.8972, 0.8504], ["O", 0.6545, 0.0243, 0.7262], ["O", 0.6493, 0.3557, 0.5612], ["O", 0.4282, 0.4898, 0.9341], ["O", 0.6953, 0.1428, 0.9691], ["O", 0.0187, 0.7125, 0.2101], ["O", 0.8891, 0.0581, 0.1346], ["Al", 0.5377, 0.2547, 0.5205], ["Al", 0.0798, 0.7777, 0.6132], ["Al", 0.7204, 0.7579, 0.9723], ["Ti", 0.091, 0.9896, 0.3925], ["O", 0.1712, 0.8704, 0.5134], ["O", 0.0326, 0.6537, 0.5134], ["O", 0.4984, 0.3162, 0.1368], ["O", 0.4713, 0.1308, 0.8635], ["O", 0.6683, 0.5981, 0.5308], ["O", 0.5824, 0.3402, 0.885], ["Al", 0.238, 0.9889, 0.6241], ["Al", 0.4618, 0.8095, 0.7296], ["O", 0.2906, 0.4325, 0.5346], ["O", 0.8368, 0.7152, 0.4038], ["Al", 0.6884, 0.6577, 0.6864], ["Ti", 0.5948, 0.0196, 0.8651], ["Ti", 0.9797, 0.1802, 0.1965], ["Ti", 0.9826, 0.0318, 0.6481], ["O", 0.2134, 0.5429, 0.8412], ["O", 0.5825, 0.7687, 0.6483], ["O", 0.6043, 0.5402, 0.7567], ["O", 0.443, 0.8531, 0.4448]]}, "run_times": ["r²SCAN and HSE06 on the channel's crystal in our DFT code (8 atoms): 40 s on 16 vCPUs (AMD EPYC).", "melt, quench and vibrations of the glass with PET-MAD, 6 runs (112 atoms): 2,667 to 2,996 s each on 4 vCPUs (AMD EPYC).", "r²SCAN relaxation of the glass in our DFT code, 6 runs (112 atoms): 187 to 575 s each on 16 vCPUs (AMD EPYC, Intel Xeon).", "levels of the glass in our DFT code, once with HSE06 and twice with dielectric-dependent PBE0, 6 runs (112 atoms): 313 to 1,207 s each on 16 vCPUs (AMD EPYC, Intel Xeon).", "melt and quench of the insulator on the channel with PET-MAD, 10 runs (230 atoms): 1,176 to 1,997 s each on 16 vCPUs (AMD EPYC).", "r²SCAN relaxation of the stack in our DFT code, 10 runs (230 atoms): 217 to 369 s each on 16 vCPUs (AMD EPYC, Intel Xeon)."]}